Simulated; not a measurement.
{"formula": "BaPd4Ga6", "space_group": "P-6m2", "property": "Bader charges", "method": {"name": "r²SCAN, with Bader's analysis of the density", "program": "our DFT code", "known_error": "In our tests on over 100 crystals, our DFT code's and VASP's mean charges of an element differed by 0.01 e in the median, and by about 0.3 e at most, in perchlorates, where our DFT code's match a calculation with all the electrons."}, "notes": ["Sites are numbered by element in the order of the structure's list, and are given only where an element's atoms differ by 0.05 e or more.", "A Bader charge is not an oxidation state: in a salt it's usually smaller, and in an alloy it also counts how the atoms share the space.", "Our own script averages the atoms' charges, and gives any maximum of the density on a bond between two like atoms of a non-metal or metalloid to those atoms.", "Electrons between the atoms, as in an electride, count as an atom's unless the density has a maximum there."], "values": {"mean_charges_e": {"Ba": 1.24, "Pd": -0.78, "Ga": 0.32}, "charges_of_unlike_sites_e": {"Pd1": -1.0, "Pd2": -0.71, "Ga1": 0.39, "Ga2": 0.25}, "mean_basin_volumes_Å3": {"Ba": 24.0, "Pd": 19.8, "Ga": 15.6}}, "structure": {"cell": {"a": 7.39, "c": 4.159}, "sites": [["Ba", "1a", 0, 0, 0], ["Pd", "1c", "1/3", "2/3", 0], ["Pd", "3k", 0.793, 0.207, 0.5], ["Ga", "3j", 0.5354, 0.4646, 0], ["Ga", "3k", 0.2037, 0.7963, 0.5]], "relaxed_in": "r²SCAN", "starting_structure": "a calculated one from the Alexandria database"}, "ground_state": {"method": "r²SCAN", "program": "our DFT code", "energy_above_hull_meV_per_atom": 56, "magnetic_order": "none"}, "run_times": {"this_property": ["Our DFT code, r²SCAN single point with Bader charges (11 atoms, 588 k-points): 41 s on 4 vCPUs (AMD EPYC)."]}}